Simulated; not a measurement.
{"formula": "Ca2TiTaO6", "space_group": "C2/m", "property": "infrared spectrum", "method": {"name": "r²SCAN+U (U = 1.4 eV on Ti), from the harmonic vibrations at Γ and the Born charges, with those charges from Berry phases, and with the electronic permittivity in HSE06", "program": "dft", "known_error": "In our tests of r²SCAN on 200 measured infrared and Raman lines of 41 crystals, half of the frequencies were within 1.6% and nine in ten within 7%, soft ones worst, but no intensity was compared with a measurement; none of those tests was on a magnet."}, "notes": ["In our tests HSE06's electronic permittivity was 5% below the measured one in MnO, and 7 to 25% below PBEsol+U's in four oxides.", "By symmetry, the optical modes are 7Ag + 5Bg, seen in Raman spectra alone; and 6Au + 9Bu, seen in infrared spectra alone.", "Only a few kinds of bond are examined in naming a mode's motion, so it may also stretch others.", "The magnetic order has less symmetry than the atoms, and the modes are averaged over its domains, so any splitting that it causes is left out.", "The lines are at their harmonic, transverse frequencies. Stability away from Γ wasn't calculated. Intensities are areas, averaged over directions and for a mole of the formula as it's written. A relative one has the largest as 100, and is null where symmetry forbids the line. Brackets give the direction of the field that is absorbed. Only the main shares of the kinetic energy are given.", "The values leave out spin–orbit coupling.", "The remaining notes are on the crystal's structure and ground state.", "r²SCAN+U can choose the wrong magnetic order, or give one to a crystal that really has none.", "A U can give moments to a compound with one d electron that really has none, as it does the metal SrVO₃, and VO₂, whose ions really pair."], "caution": "The crystal's structure or ground state is in some doubt; see the notes after the results.", "values": {"infrared_active_lines": 15, "strongest_line_cm-1": 190, "its_intensity_km_per_mol": 2768, "total_intensity_km_per_mol": 12505, "highest_polar_longitudinal_frequency_cm-1": 782, "lines": [{"frequency_cm-1": 102, "symmetry": "Au (∥ b)", "relative_intensity": 28, "raman_active": false, "kinetic_energy": "Ca 50%, O 48%"}, {"frequency_cm-1": 113, "symmetry": "Bg", "relative_intensity": null, "raman_active": true, "kinetic_energy": "O 73%, Ca 27%"}, {"frequency_cm-1": 121, "symmetry": "Bg", "relative_intensity": null, "raman_active": true, "kinetic_energy": "O 81%, Ca 19%"}, {"frequency_cm-1": 179, "symmetry": "Bu (⊥ b)", "relative_intensity": 8, "raman_active": false, "kinetic_energy": "Ca 50%, Ta 32%"}, {"frequency_cm-1": 190, "symmetry": "Bu (⊥ b)", "relative_intensity": 100, "raman_active": false, "kinetic_energy": "O 60%, Ca 30%"}, {"frequency_cm-1": 202, "symmetry": "Ag", "relative_intensity": null, "raman_active": true, "kinetic_energy": "Ca 100%"}, {"frequency_cm-1": 208, "symmetry": "Bg", "relative_intensity": null, "raman_active": true, "kinetic_energy": "Ca 53%, O 47%"}, {"frequency_cm-1": 229, "symmetry": "Ag", "relative_intensity": null, "raman_active": true, "kinetic_energy": "Ca 93%"}, {"frequency_cm-1": 232, "symmetry": "Bu (⊥ b)", "relative_intensity": 4, "raman_active": false, "kinetic_energy": "Ca 66%, Ta 25%"}, {"frequency_cm-1": 239, "symmetry": "Au (∥ b)", "relative_intensity": 4, "raman_active": false, "kinetic_energy": "O 47%, Ca 26%, Ta 26%"}, {"frequency_cm-1": 257, "symmetry": "Au (∥ b)", "relative_intensity": 3, "raman_active": false, "kinetic_energy": "O 94%"}, {"frequency_cm-1": 288, "symmetry": "Bu (⊥ b)", "relative_intensity": 41, "raman_active": false, "kinetic_energy": "O 35%, Ti 34%, Ta 21%"}, {"frequency_cm-1": 295, "symmetry": "Au (∥ b)", "relative_intensity": 26, "raman_active": false, "kinetic_energy": "O 66%, Ta 22%"}, {"frequency_cm-1": 317, "symmetry": "Ag", "relative_intensity": null, "raman_active": true, "kinetic_energy": "O 93%"}, {"frequency_cm-1": 336, "symmetry": "Bu (⊥ b)", "relative_intensity": 13, "raman_active": false, "kinetic_energy": "O 42%, Ti 38%, Ta 17%"}, {"frequency_cm-1": 351, "symmetry": "Au (∥ b)", "relative_intensity": 19, "raman_active": false, "kinetic_energy": "Ti 74%, O 23%"}, {"frequency_cm-1": 365, "symmetry": "Bu (⊥ b)", "relative_intensity": 22, "raman_active": false, "kinetic_energy": "Ti 53%, O 44%"}, {"frequency_cm-1": 377, "symmetry": "Bu (⊥ b)", "relative_intensity": 33, "raman_active": false, "kinetic_energy": "O 62%, Ti 29%"}, {"frequency_cm-1": 410, "symmetry": "Bg", "relative_intensity": null, "raman_active": true, "kinetic_energy": "O 98%"}, {"frequency_cm-1": 428, "symmetry": "Ag", "relative_intensity": null, "raman_active": true, "kinetic_energy": "O 100%"}, {"frequency_cm-1": 457, "symmetry": "Ag", "relative_intensity": null, "raman_active": true, "kinetic_energy": "O 100%"}, {"frequency_cm-1": 536, "symmetry": "Bu (⊥ b)", "relative_intensity": 44, "raman_active": false, "kinetic_energy": "O 99%", "motion": "stretches Ta–O and Ti–O"}, {"frequency_cm-1": 560, "symmetry": "Au (∥ b)", "relative_intensity": 62, "raman_active": false, "kinetic_energy": "O 97%", "motion": "stretches Ta–O and Ti–O"}, {"frequency_cm-1": 581, "symmetry": "Ag", "relative_intensity": null, "raman_active": true, "kinetic_energy": "O 100%", "motion": "stretches Ta–O and Ti–O"}, {"frequency_cm-1": 595, "symmetry": "Bu (⊥ b)", "relative_intensity": 44, "raman_active": false, "kinetic_energy": "O 98%", "motion": "stretches Ta–O and Ti–O"}, {"frequency_cm-1": 636, "symmetry": "Bg", "relative_intensity": null, "raman_active": true, "kinetic_energy": "O 100%", "motion": "stretches Ta–O and Ti–O"}, {"frequency_cm-1": 812, "symmetry": "Ag", "relative_intensity": null, "raman_active": true, "kinetic_energy": "O 100%", "motion": "stretches Ta–O and Ti–O"}]}, "structure": {"cell": {"a": 9.51, "b": 5.59, "c": 5.57, "beta": 126.03}, "sites": [["Ca", "4i", 0.25, 0, 0.7695], ["Ti", "2a", 0, 0, 0], ["Ta", "2d", 0, 0.5, 0.5], ["O", "4i", 0.2504, 0, 0.3496], ["O", "8j", 0.0551, 0.2539, 0.7984]], "relaxed_in": "r²SCAN+U (U = 1.4 eV on Ti)", "starting_structure": "a calculated one from the Alexandria database"}, "ground_state": {"method": "r²SCAN+U", "program": "dft", "energy_above_hull_meV_per_atom": 8, "magnetic_order": "antiferromagnetic"}, "notes_on_the_results": {"notes": ["The Born charges, as means over directions and each element's atoms, are 2.48 for Ca, 4.09 for Ti, 7.06 for Ta and −2.68 for O. A line's dipole needn't follow from the mean Born charges, since their principal values run from 3.51 to 5.22 for Ti and from −4.72 to −1.63 for O.", "The remaining notes are on the crystal's structure and ground state.", "The crystal lies 8 meV per atom above another structure of this formula, one from the Materials Project in space group P2_1/m."]}, "run_times": {"this_property": ["r²SCAN+U finite-difference Γ-point phonons with their ground state (20 atoms, 96 k-points, spin-polarised): 39 min on 16 vCPUs (Intel Xeon).", "r²SCAN+U single point with Berry-phase polarisation, 31 runs (20 atoms, 245 k-points, spin-polarised): 75 s to 3.0 min each on 16 vCPUs (Intel Xeon), summing to 64 min.", "HSE06 single point (20 atoms, 36 k-points, spin-polarised): 18 min on 16 vCPUs (Intel Xeon).", "HSE06 DFPT permittivity and Born charges with their ground state (20 atoms, 36 k-points, further k-points of its own for the field's response, spin-polarised): 24 min on 32 vCPUs (Intel Xeon).", "Together these used 45 vCPU-hours."]}}